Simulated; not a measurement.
{"formula": "Sc6AlSi2", "space_group": "Immm", "property": "orbital make-up of the electronic states", "method": {"name": "r²SCAN, with Löwdin's projections of the states", "program": "our DFT code", "known_error": "In our tests on 61 crystals, our DFT code and VASP agreed within 0.05 eV on a centre and 1 point on a share nine times in ten, but another choice of orbitals often changes a share by 10 to 60% of itself, and typically moves a centre by 0.1 eV, or by 0.3 for an early metal's d and 0.7 for a metal's p."}, "notes": ["Our DFT code projects the states on free atoms' orbitals, made orthogonal by Löwdin's method, and our own script averages over energy, so counts and shares are approximate.", "A shell's centre is the mean energy of the middle 80% of its filled states, over all its element's atoms, and its marks are the means around their 10% and 90% points. Its count includes its share of the bonds, so a formally empty shell has one too.", "Energies are from the Fermi level, and states are counted down to −17 eV. A shell may have gaps between its marks, so its centre is a mean and needn't be a level. Weight in a distant band can pull a mark far out, and the centre too.", "Densities of states are of both spins, and are converged to about 5%, except beside narrow peaks and in dips. Those at the Fermi level are averaged over about 0.1 eV, so beside a steep edge they take in its tail.", "The rest of the states lies in shells that aren't named, such as most elements' outer s, or in no orbital, as between the atoms. Most metals' empty p shells aren't projected on, so their neighbours' counts and shares take in part of that weight.", "The d shell of Sc is wide enough to take in part of the neighbours' states, so its weight in the filled states and at the Fermi level can be too high."], "caution": "The crystal's structure or ground state is in some doubt; see the notes after the results.", "structure": {"cell": {"a": 8.693, "b": 8.892, "c": 9.661}, "sites": [["Sc", "8l", 0, 0.295, 0.3222], ["Sc", "8m", 0.1975, 0, 0.2478], ["Sc", "8n", 0.1831, 0.276, 0], ["Al", "2a", 0, 0, 0], ["Al", "2c", 0.5, 0.5, 0], ["Si", "4e", 0.3474, 0, 0], ["Si", "4j", 0.5, 0, 0.378]], "relaxed_in": "r²SCAN", "starting_structure": "a calculated one from the Alexandria database"}, "values": {"filled_shells": {"Sc 3d": {"electrons_per_atom": 1.8, "centre_eV": -1.38, "lower_mark_eV": -4.3, "upper_mark_eV": -0.2}, "Al 3p": {"electrons_per_atom": 2.8, "centre_eV": -1.95, "lower_mark_eV": -4.2, "upper_mark_eV": -1.0}, "Si 3p": {"electrons_per_atom": 3.3, "centre_eV": -2.85, "lower_mark_eV": -5.3, "upper_mark_eV": -1.2}}, "states_at_the_fermi_level_per_eV_per_atom": 0.69, "mean_states_per_eV_per_atom_in_ranges_from_the_fermi_level": {"−1.5 to 0 eV": 0.75, "−0.3 to 0 eV": 0.69, "0 to 0.3 eV": 0.84, "0 to 1.5 eV": 1.01}, "shares_at_the_fermi_level_percent": {"Sc 3d": 83, "Si 3p": 4, "Al 3p": 2, "the rest": 11}, "states_at_the_fermi_level_per_eV_per_atom_of_its_element": {"Sc 3d": 0.86, "Al 3p": 0.12, "Si 3p": 0.12}}, "ground_state": {"method": "r²SCAN", "program": "our DFT code", "energy_above_hull_meV_per_atom": 29, "magnetic_order": "antiferromagnetic", "kind_of_order_is_decided_in_this_method": false}, "notes_on_the_results": {"notes": ["Within 1.5 eV of the Fermi level the density of states, per eV and atom and averaged over about 0.1 eV, is highest (1.40) at +1.40 eV. Within 1.5 eV of the Fermi level it is lowest (0.58) at −0.55 eV.", "The remaining notes are on the crystal's structure and ground state.", "The magnetic order is undecided, since the lowest states are too close to rank with confidence. Only some starts reach its moments, and DFT often gives such a metal moments that the real one lacks, so this one's may not be real."]}, "run_times": {"this_property": ["Our DFT code, r²SCAN single point with density of states (36 atoms, 4×4×4 k-mesh, 448-point k-mesh for the density of states, spin-polarised): 6.9 min on 16 vCPUs (AMD EPYC)."]}}